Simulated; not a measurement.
{"formula": "RbCrP2S7", "space_group": "C2", "property": "magnetic ordering temperature, exchange couplings and magnons", "method": {"name": "r²SCAN fit to collinear orders' energies, with a classical Monte Carlo", "program": "The DFT code and UppASD 6.0.2", "known_error": "On insulators in our tests, it came within a quarter of the measured ordering temperature for 8 of 17, and was mostly too high."}, "notes": ["The couplings are from the energies of collinear orders, with the relaxed crystal held. 10 runs were made, in cells of up to 22 atoms. The k-meshes have 18 to 24 points.", "The magnons are from linear spin-wave theory without anisotropy.", "The Curie–Weiss temperature is much rougher than an ordering temperature, and can have the wrong sign where couplings compete.", "A coupling's neighbours are the number of such pairs that an atom of its first site has, on average.", "With the same couplings, quantum spins S would have mean-field and Curie–Weiss temperatures (S + 1)/S times as large as these classical ones.", "For Cr, Mn, Fe and Ni, r²SCAN's couplings are about 1.2 to 2.2 times too strong (judging by Alaei et al., arXiv:2504.15764). Classical spins order too low, which partly hides that in the temperature.", "The remaining notes are on the crystal's structure and ground state.", "r²SCAN can choose the wrong magnetic order, or give one to a crystal that really has none."], "caution": "Some of these results are doubtful; see the notes after them.", "structure": {"cell": {"a": 8.606, "b": 9.685, "c": 6.596, "beta": 96.92}, "sites": [["Rb", "2a", 0, 0, 0], ["Cr", "2b", 0, 0.4004, 0.5], ["P", "4c", 0.2017, 0.7469, 0.5755], ["S", "2b", 0, 0.8754, 0.5], ["S", "4c", 0.1445, 0.5731, 0.717], ["S", "4c", 0.1631, 0.3714, 0.2289], ["S", "4c", 0.1797, 0.2306, 0.6698]], "relaxed_in": "r²SCAN", "starting_structure": "a calculated one from the Open Quantum Materials Database"}, "values": {"neel_temperature_K": 12, "mean_field_temperature_K": 22, "curie_weiss_temperature_K": -27, "model_keeps_the_order": true, "magnon_bandwidth_meV": 4.5, "fastest_magnon_speed_km_per_s": 3.1, "slowest_magnon_speed_km_per_s": 0.84, "mean_spins_with_what_they_induce_μB": {"Cr": 3.0}, "chief_couplings": [{"pair": "Cr–Cr", "distance_Å": 6.48, "neighbours": 4, "spins": "opposed", "J_meV": -1.56}, {"pair": "Cr–Cr", "distance_Å": 6.6, "neighbours": 2, "spins": "parallel", "J_meV": 0.13}, {"pair": "Cr–Cr", "distance_Å": 8.61, "neighbours": 2, "spins": "parallel", "J_meV": -0.46}]}, "ground_state": {"method": "r²SCAN", "program": "dft", "energy_above_hull_meV_per_atom": 0, "magnetic_order": "antiferromagnetic"}, "notes_on_the_results": {"notes": ["They are fitted to E = −Σ J e·e over pairs of unit vectors, so a positive J favours parallel spins. There are 4 couplings, out to 8.9 Å, which take in those of longer bonds. Of the couplings, 1 is too small to tell from none, and taken as none. The fit misses the energies by 0.07 meV per spin, where those energies span 6.5 meV per spin. So large a misfit could hide weak couplings that matter, so the results are rough.", "All of one atom's couplings add up to: Cr +5.60 meV. In such a sum each counts as positive where it favours this order. In the model, parallel spins lie 6.3 meV per spin above this order, with the structure held.", "In the model this order is stable against every small turn, so no spiral, canting or other order lies lower.", "The remaining notes are on the crystal's structure and ground state.", "Without a U, the gap in r²SCAN of a compound with moments on an open d shell can be several times too narrow."]}, "run_times": {"this_property": ["r²SCAN single point, 4 runs (22 atoms, spin-polarised): from 12 s (18 k-points) to 17 s (20 k-points) on 4 vCPUs (AMD EPYC), summing to 55 s.", "r²SCAN single point, 6 runs (22 atoms, spin-polarised): from 5 s (24 k-points) to 17 s (20 k-points) on 16 vCPUs, summing to 60 s.", "UppASD, classical Heisenberg Monte Carlo temperature scan with the model's ground state and spin waves (2 spins and 8 couplings per cell, supercells of some thousands of spins): 31 s on 16 vCPUs (AMD EPYC).", "Together these used 28 vCPU-minutes."]}}